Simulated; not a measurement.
{"formula": "MgIn14Sn", "space_group": "Amm2", "property": "plasma frequency and Fermi velocity", "method": {"name": "r²SCAN", "program": "The DFT code and BoltzTraP2 26.3.1", "known_error": "In our tests on 28 metals, its plasma frequencies missed the measured ones by 13% in the median and were mostly too high, most of all in the magnets Fe and FeSn, at 1.7 and 2.6 times the measured."}, "notes": ["BoltzTraP2 interpolated the bands from 12033 irreducible k-points. The sums over the Fermi surface are at 300 K, without spin–orbit coupling. The plasma frequency is Drude's, unscreened. All electrons are taken to have one mean free path λ, which isn't calculated. Correlations that make electrons heavier are left out.", "The remaining notes are on the crystal's structure and ground state.", "r²SCAN puts grey tin, the reference for Sn, about 0.1 eV per atom too far below white tin, the metal (against the real difference in Mehl et al., arXiv:2010.07168). So a metal's formation energy can be about 0.1 eV too high for each Sn atom, as our fit to measured intermetallics also finds, with a wide scatter. That changes its energy above the hull only where elemental Sn is a competing phase."], "values": {"plasma_frequency_eV": 6.71, "rms_fermi_velocity_1e5_m_per_s": 10.6, "resistivity_times_mean_free_path_1e-16_ohm_m2": 12.4, "lowest_plasma_frequency_eV": 6.56, "highest_plasma_frequency_eV": 6.87, "resistivity_times_mean_free_path_along_best_axis_1e-16_ohm_m2": 12.2, "resistivity_times_mean_free_path_along_worst_axis_1e-16_ohm_m2": 12.5}, "structure": {"cell": {"a": 10.976, "b": 6.558, "c": 11.539}, "sites": [["Mg", "2a", 0, 0, 0], ["In", "2b", 0.5, 0, 0.1663], ["In", "2b", 0.5, 0, 0.6705], ["In", "4c", 0.2454, 0, 0.836], ["In", "4c", 0.2567, 0, 0.3328], ["In", "4d", 0, 0.2497, 0.2493], ["In", "4e", 0.5, 0.2477, 0.9215], ["In", "8f", 0.2435, 0.2499, 0.0845], ["Sn", "2a", 0, 0, 0.4903]], "relaxed_in": "r²SCAN", "starting_structure": "a calculated one from the Alexandria database"}, "ground_state": {"method": "r²SCAN", "program": "dft", "energy_above_hull_meV_per_atom": 44, "magnetic_order": "none"}, "notes_on_the_results": {"notes": ["The plasma frequency is 6.87 eV along a, 6.69 along b and 6.56 along c, with a root mean square of 6.71. On their own k-mesh, these sums have 0.39 states per eV and atom at the Fermi level.", "The resistivity times λ is 12.2 × 10⁻¹⁶ Ω m² along a, 12.5 along c and 12.5 along b, with a harmonic mean of 12.4."]}, "run_times": {"this_property": ["r²SCAN single point with band energies, 24 runs (16 atoms, 108 k-points): from 28 s (bands at 98 k-points) to 3.7 min (bands at 1,454 k-points) on 16 vCPUs (AMD EPYC), summing to 53 min.", "BoltzTraP2, band interpolation and Boltzmann transport, 5 runs (16 atoms): from 11 s (11 bands, 40 irreducible k-points) to 27 s (11 bands, 1,624 irreducible k-points) on 4 vCPUs (AMD EPYC), summing to 90 s.", "BoltzTraP2, band interpolation and Boltzmann transport, 2 runs (16 atoms, 12 bands): 82 s (4,361 irreducible k-points) and 8.4 min (12,033 irreducible k-points) on 32 vCPUs.", "Together these used 19 vCPU-hours."]}}